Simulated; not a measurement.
{"formula": "SrLaTi2O6", "space_group": "I-42m", "property": "plasma frequency and Fermi velocity", "method": {"name": "r²SCAN+U (U = 1.4 eV on Ti)", "program": "The DFT code and BoltzTraP2 26.3.1", "known_error": "In our tests on 28 metals, its plasma frequencies missed the measured ones by 13% in the median and were mostly too high, most of all in the magnets Fe and FeSn, at 1.7 and 2.6 times the measured."}, "notes": ["BoltzTraP2 interpolated the bands from 405 irreducible k-points. The sums over the Fermi surface are at 300 K, without spin–orbit coupling. The plasma frequency is Drude's, unscreened. All electrons are taken to have one mean free path λ, which isn't calculated. Correlations that make electrons heavier are left out.", "These figures depend on the U, and this method can leave a real Mott insulator metallic.", "These are the figures of the magnetic order that is given, and can change much with that order.", "The remaining notes are on the crystal's structure and ground state.", "r²SCAN+U can choose the wrong magnetic order, or give one to a crystal that really has none.", "A U can give moments to a compound with one d electron that really has none, as it does the metal SrVO₃, and VO₂, whose ions really pair."], "caution": "The crystal's structure or ground state is in some doubt; see the notes after the results.", "structure": {"cell": {"a": 5.526, "c": 7.934}, "sites": [["Sr", "2a", 0, 0, 0], ["La", "2b", 0, 0, 0.5], ["Ti", "4d", 0, 0.5, 0.25], ["O", "4c", 0, 0.5, 0], ["O", "8i", 0.207, 0.207, 0.2554]], "relaxed_in": "r²SCAN+U (U = 1.4 eV on Ti)", "starting_structure": "a calculated one, made by putting other elements into a structure from the Materials Project or the Crystallography Open Database and relaxing it with the learned potential PET-OMat"}, "values": {"plasma_frequency_eV": 2.67, "rms_fermi_velocity_1e5_m_per_s": 4.17, "resistivity_times_mean_free_path_1e-16_ohm_m2": 28.7, "lowest_plasma_frequency_eV": 2.59, "highest_plasma_frequency_eV": 2.83, "resistivity_times_mean_free_path_along_best_axis_1e-16_ohm_m2": 26.2, "resistivity_times_mean_free_path_along_worst_axis_1e-16_ohm_m2": 30.1, "spin_polarisation_of_current_percent": 100}, "ground_state": {"method": "r²SCAN+U", "program": "dft", "energy_above_hull_meV_per_atom": 11, "magnetic_order": "ferromagnetic"}, "notes_on_the_results": {"notes": ["The plasma frequency is 2.59 eV in the ab plane and 2.83 along c, with a root mean square of 2.67.", "The resistivity times λ is 30.1 × 10⁻¹⁶ Ω m² in the ab plane and 26.2 along c, with a harmonic mean of 28.7.", "The mean plasma frequency is 2.67 eV for the majority spin and 0.01 eV for the minority spin, which add in squares. In these sums the two spins have 0.19 and 0.00 states per eV and atom. With one relaxation time, the current's spin polarisation is 100%, in favour of the majority spin.", "The remaining notes are on the crystal's structure and ground state.", "Another structure of this formula, one built by analogy with a form of SrPrMn₂O₆, in space group Pc, lies 7 meV per atom below the crystal.", "The Ti ions lie on a symmetry axis and, by a rough count from the net moment, may have their d level partly filled, and no run started from a Jahn–Teller distortion that alternates from ion to ion. So r²SCAN+U could have missed a gap that needs such a distortion, or an order of the orbitals or charges.", "The crystal comes out as a metal with its U, which suits insulators: a U favours moments, and an order of charges or orbitals that would open a gap can be missed."]}, "run_times": {"this_property": ["r²SCAN+U single point with band energies, 5 runs (10 atoms, 1,024 k-points, spin-polarised): from 21 s (bands at 66 k-points) to 48 s (bands at 405 k-points) on 16 vCPUs (AMD EPYC), summing to 2.9 min.", "BoltzTraP2, band interpolation and Boltzmann transport, 3 runs (10 atoms, 6 bands): from 4 s (66 irreducible k-points) to 4 s (405 irreducible k-points) on 4 vCPUs, summing to 12 s.", "Together these used 47 vCPU-minutes."]}}